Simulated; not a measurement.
{"formula": "Fe4CoNi", "space_group": "C2/m", "property": "electric field gradients and quadrupole couplings", "method": {"name": "r²SCAN", "program": "our DFT code", "known_error": "In our tests on 74 crystals, none a known magnet or with a U, 83 quadrupole couplings lay typically 10% from the measured ones, but small ones can be far off, and in four salts with nearly degenerate d orbitals Fe's Mössbauer splittings were mostly 1.6 to 3 times too large."}, "notes": ["The gradients are for atoms at rest. Vzz is the tensor's principal value of largest size. A coupling is the size of eQVzz/h, for the isotope's tabulated quadrupole moment Q (Stone, IAEA, INDC(NDS)-0833, 2021). A site's number counts its element's sites in the structure's order.", "The gradient at Ni is less sure than the known error says. In our repeats of gradients over 0.3 × 10²¹ V/m² that passed our other checks, our DFT code's and VASP's sizes differed by over a quarter at 17 of 48 sites of Ni and 12 of 44 of Ir, against 4% of all others.", "The gradients are those of the magnetic state, whose order, uneven filling of the orbitals or slight distortion can give a site a gradient or an asymmetry that the structure's symmetry forbids. Where it makes a site's atoms differ, the largest is given. An NQR line leaves out the hyperfine field of that order, which would split it.", "The remaining notes are on the crystal's structure and ground state.", "r²SCAN puts the magnetic metals Cr, Fe and Co too low in energy beside many of their compounds, so one that has been made can seem unstable, most of all where that element is among its competing phases.", "r²SCAN can give a metal moments that are too large, or that the real one lacks, and can choose the wrong order."], "caution": "Some of these results are doubtful; see the notes after them.", "values": {"sites": {"Fe1": {"Vzz_1e21_V_per_m2": 1.21, "asymmetry": 0.14}, "Fe2": {"Vzz_1e21_V_per_m2": 0.88, "asymmetry": 0.2}, "Co": {"Vzz_1e21_V_per_m2": 0.97, "asymmetry": 0.12, "Vzz_axis": "along c", "isotope": "59Co", "quadrupole_coupling_size_MHz": 9.86, "highest_NQR_line_MHz": 2.11}, "Ni": {"Vzz_1e21_V_per_m2": 1.83, "asymmetry": 0.27, "isotope": "61Ni", "quadrupole_coupling_size_MHz": 7.16, "highest_NQR_line_MHz": 3.62}}}, "structure": {"cell": {"a": 9.08, "b": 2.877, "c": 5.581, "beta": 107.91}, "sites": [["Fe", "4i", 0.3343, 0, 0.6693], ["Fe", "4i", 0.3354, 0, 0.1658], ["Co", "2a", 0, 0, 0], ["Ni", "2c", 0, 0, 0.5]], "relaxed_in": "r²SCAN", "starting_structure": "a calculated one from the Alexandria database"}, "ground_state": {"method": "r²SCAN", "program": "our DFT code", "energy_above_hull_meV_per_atom": 29, "magnetic_order": "ferromagnetic"}, "notes_on_the_results": {"notes": ["By Löwdin's projections, Co's d orbitals hold 7.78 electrons, and dxy + dx²−y² − (dxz + dyz)/2 − dz² is 0.00, with z along the axis of Vzz. These counts move charge from anions to cations, so they compare only between sites with like neighbours, and to about 0.03 electron. A positive imbalance makes Vzz more positive, but uneven p orbitals, which aren't counted, often outweigh it.", "At Fe1, Fe2 and Ni, a coarser mesh of k-points may change the gradient by up to a quarter, or by 0.04 × 10²¹ V/m² where it is small."]}, "run_times": {"this_property": ["Our DFT code, r²SCAN single point with electric field gradients, 2 runs (6 atoms, spin-polarised): 50 s (2,916 k-points) and 2.8 min (5,880 k-points) on 16 vCPUs.", "Our DFT code, r²SCAN single point (6 atoms, 1,152 k-points, spin-polarised): 31 s on 16 vCPUs (AMD EPYC).", "Together these used 66 vCPU-minutes."]}}